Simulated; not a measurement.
{"formula": "Ba2Fe3O8", "space_group": "P-1", "property": "dielectric response", "method": {"name": "r²SCAN+U (U = 2.5 eV on Fe) finite displacements for the vibrations and the Born charges, by forces and Berry phases, and HSE06 perturbation theory for the electronic permittivity, at 0 K, in its magnetic order", "program": "dft", "known_error": "In our tests of this method on magnetic insulators in which HSE06 gave a value, most of them with a U, the electronic permittivity was typically 5% from the measured one (12 crystals, whose mean errors reached 10%), and the static one typically 7% (15, many measured at room temperature, whose mean errors reached 21%)."}, "notes": ["Perturbation theory here doesn't take r²SCAN with spin, so the electronic permittivity is HSE06's, on the same structure.", "The indices and the reflectance, at normal incidence, hold well below the gap and above the vibrations, and the polarisability is by Clausius and Mossotti's relation. A single permittivity is a mean over directions, and the single index and the reflectance follow from the mean electronic permittivity. The principal indices are listed lowest first, and the birefringence is their spread.", "Tensors have x along a and y in the plane of a and b, and a Born tensor is that of the atom at its site's listed position, with a row for each direction of the field. An element's sites are numbered in the structure's order.", "The listed frequencies are harmonic, at Γ and transverse, with each degenerate set given once. Stability away from Γ wasn't calculated.", "The remaining notes are on the crystal's structure and ground state.", "In our tests on oxides, the gap in r²SCAN with a U missed measured ones by 0.5 eV on average, and was about as often too wide as too narrow.", "r²SCAN+U can choose the wrong magnetic order, or give one to a crystal that really has none.", "With a U, an order of the d orbitals can distort a crystal far more than it really does."], "caution": "Some of these results are doubtful; see the notes after them.", "structure": {"cell": {"a": 5.265, "b": 6.391, "c": 6.476, "alpha": 110.29, "beta": 112.62, "gamma": 94.62}, "sites": [["Ba", "2i", 0.2534, 0.7198, 0.4456], ["Fe", "1a", 0, 0, 0], ["Fe", "2i", 0.4206, 0.2716, 0.9681], ["O", "2i", 0.1019, 0.0242, 0.7617], ["O", "2i", 0.2507, 0.2878, 0.1844], ["O", "2i", 0.3051, 0.4718, 0.7899], ["O", "2i", 0.3613, 0.8746, 0.1546]], "relaxed_in": "r²SCAN+U (U = 2.5 eV on Fe)", "starting_structure": "a guess, made by putting other elements into a known structure and scaling its cell"}, "values": {"static_permittivity": 19.2, "electronic_permittivity": 5.39, "ionic_permittivity": 13.8, "refractive_index": 2.32, "principal_refractive_indices": [1.957, 2.268, 2.685], "birefringence": 0.728, "reflectance_below_the_gap": 0.158, "electronic_polarisability_Å3_per_formula_unit": 25.9, "static_permittivity_tensor": [[25.0, -2.8, 0.6], [-2.8, 21.4, -0.5], [0.6, -0.5, 11.0]], "electronic_permittivity_tensor": [[6.3, 1.07, -0.1], [1.07, 5.92, 0.41], [-0.1, 0.41, 3.96]], "born_charges_e": [{"site": "Ba", "mean": 2.93, "tensor": [[2.63, -0.08, -0.23], [-0.03, 2.58, 0.27], [0.08, 0.02, 3.59]]}, {"site": "Fe1", "mean": 4.43, "tensor": [[6.47, 1.3, 1.02], [1.07, 5.1, -1.1], [0.15, -0.09, 1.72]]}, {"site": "Fe2", "mean": 3.72, "tensor": [[4.47, 0.96, -0.49], [1.09, 4.78, 0.79], [-0.34, 0.66, 1.9]]}, {"site": "O1", "mean": -2.14, "tensor": [[-2.7, -1.09, 0.24], [-0.93, -2.03, 0.27], [0.13, -0.06, -1.69]]}, {"site": "O2", "mean": -2.18, "tensor": [[-2.6, -0.73, -0.04], [-0.78, -2.45, -0.48], [0.05, -0.39, -1.51]]}, {"site": "O3", "mean": -2.19, "tensor": [[-1.46, -0.68, -0.6], [-0.79, -3.42, -0.52], [-0.62, -0.22, -1.68]]}, {"site": "O4", "mean": -2.35, "tensor": [[-3.57, 0.96, 0.6], [0.91, -2.01, 0.22], [0.62, 0.02, -1.47]]}], "infrared_active_frequencies_cm-1": [100, 119, 136, 142, 193, 236, 249, 308, 337, 346, 385, 401, 465, 500, 559, 592, 608, 664], "permittivity_that_each_adds": [0.51, 0.29, 3.16, 3.28, 0.24, 0.72, 1.05, 0.21, 0.43, 1.27, 0.22, 0.5, 0.02, 1.05, 0.05, 0.39, 0.29, 0.07], "other_optical_frequencies_cm-1": [93, 106, 108, 158, 174, 231, 241, 279, 303, 341, 382, 416, 430, 506, 521, 593, 619, 661], "highest_polar_longitudinal_frequency_cm-1": 723}, "ground_state": {"method": "r²SCAN+U", "program": "dft", "energy_above_hull_meV_per_atom": 54, "magnetic_order": "antiferromagnetic"}, "notes_on_the_results": {"notes": ["Of the 13.8 that the ions add to the mean permittivity, 3.28 comes from the vibration at 142 cm⁻¹ (kinetic energy 37% Fe, 33% Ba and 30% O), 3.16 from that at 136 cm⁻¹ (51% Fe, 26% O and 23% Ba) and 1.27 from that at 346 cm⁻¹ (74% O and 25% Fe). The lowest vibration that adds 0.1 or more is at 100 cm⁻¹ (44% Ba, 38% Fe and 18% O), and adds 0.51. The polar vibrations' mean frequency, weighted by what each adds and taken over inverse squares, is 171 cm⁻¹.", "The lowest optical vibration's kinetic energy is 94% Ba, and the highest one's 79% O and 21% Fe.", "Where the gap without exact exchange is narrow or closed, as it is here, HSE06's electronic permittivity can be far off.", "The structure's symmetry forbids piezoelectricity.", "For comparison, the crystal was relaxed again and calculated wholly in PBEsol, with a U of 3.5 eV on Fe. Its volume there is 2.3% smaller. Its gap on the k-mesh is then 1.06 eV. That gives a mean electronic permittivity of 6.66 and a static one of 21.1, with the lowest vibration at 91 cm⁻¹. That relaxation, and any run in PBEsol with phonons or Berry phases, count in this record's times, but not in its values.", "The remaining notes are on the crystal's structure and ground state.", "The crystal's relaxation began in space group C2/m with 13 atoms in the primitive cell, and didn't keep that symmetry.", "Against the structure on which the magnetic orders were first compared, the lowest one's relaxation strains the crystal by up to 8.4% and shifts atoms by up to 0.92 Å."]}, "run_times": {"this_property": ["r²SCAN+U finite-difference Γ-point phonons with their ground state (26 atoms, 72 k-points, spin-polarised): 40 min on 16 vCPUs (Intel Xeon).", "r²SCAN+U single point with Berry-phase polarisation, 40 runs (26 atoms, 168 k-points, spin-polarised): 48 s to 5.0 min each on 16 vCPUs, summing to 80 min.", "HSE06 single point (26 atoms, 24 k-points, spin-polarised): 10 min on 16 vCPUs (AMD EPYC).", "HSE06 DFPT permittivity and Born charges with their ground state (26 atoms, 24 k-points, further k-points of its own for the field's response, spin-polarised): 15 min on 32 vCPUs (Intel Xeon).", "PBEsol+U single point, 3 runs (26 atoms, spin-polarised): from 8 s (30 k-points) to 26 s (126 k-points) on 16 vCPUs (AMD EPYC), summing to 45 s.", "PBEsol+U search for the lowest filling of the orbitals (26 atoms, 8 k-points, spin-polarised, light settings): 16 s on 4 vCPUs (AMD EPYC).", "PBEsol+U relaxation (26 atoms, 30 k-points, spin-polarised, 7 steps): 17 s on 16 vCPUs (AMD EPYC).", "PBEsol+U single point with band energies, 3 runs (26 atoms, 126 k-points, spin-polarised): from 32 s (bands at 15 k-points) to 56 s (bands at 112 k-points) on 16 vCPUs (AMD EPYC), summing to 2.1 min.", "PBEsol+U DFPT Γ-point phonons, permittivity and Born charges with their ground state (26 atoms, 72 k-points, further k-points of its own for the field's response, spin-polarised): 9.2 min on 16 vCPUs (AMD EPYC).", "Together these used 46 vCPU-hours."]}}